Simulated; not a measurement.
{"formula": "C12H32N2O20P4Sn6", "space_group": "P-1", "property": "spin–orbit splittings at the band edges", "method": {"name": "r²SCAN with spin–orbit coupling", "program": "dft", "known_error": "In our tests on 11 semiconductors with no atom heavier than tellurium, r²SCAN's split-off energies were typically 5% under the measured ones (in Carrier and Wei, arXiv:cond-mat/0403409), while its gaps are usually too narrow, and its spin splittings have had only one test against measurement (Sakano et al., arXiv:1205.3005)."}, "notes": ["The bands, and so the gap, were made self-consistent with spin–orbit coupling, with no atom moved.", "The crystal has an inversion, which with time reversal keeps every level twofold, so no band's spins are split.", "Coordinates of k are in the reciprocal axes of the conventional cell.", "The remaining notes are on the crystal's structure and ground state.", "The gap in r²SCAN+rVV10 is typically 20 to 30% too narrow, by our tests."], "structure": {"cell": {"a": 6.712, "b": 10.74, "c": 11.439, "alpha": 88.31, "beta": 80.25, "gamma": 73.39}, "sites": [["N", "2i", 0.0546, 0.2101, 0.3268], ["H", "2i", 0.0291, 0.268, 0.2528], ["H", "2i", 0.051, 0.3772, 0.5725], ["H", "2i", 0.099, 0.8072, 0.5016], ["H", "2i", 0.1738, 0.0107, 0.3555], ["H", "2i", 0.1993, 0.4267, 0.3126], ["H", "2i", 0.2131, 0.0586, 0.2062], ["H", "2i", 0.2206, 0.5422, 0.6206], ["H", "2i", 0.268, 0.76, 0.6087], ["H", "2i", 0.2647, 0.1709, 0.447], ["H", "2i", 0.3053, 0.5785, 0.4725], ["H", "2i", 0.3572, 0.3777, 0.4233], ["H", "2i", 0.3799, 0.1904, 0.2981], ["H", "2i", 0.379, 0.9089, 0.4932], ["H", "2i", 0.4213, 0.0946, 0.5986], ["H", "2i", 0.4239, 0.817, 0.2886], ["H", "2i", 0.4319, 0.2524, 0.8259], ["Sn", "2i", 0.091, 0.695, 0.1762], ["Sn", "2i", 0.3361, 0.5814, 0.8785], ["Sn", "2i", 0.3287, 0.8956, 0.9786], ["C", "2i", 0.0205, 0.427, 0.4892], ["C", "2i", 0.0989, 0.072, 0.2882], ["C", "2i", 0.1327, 0.7445, 0.5772], ["C", "2i", 0.1716, 0.6026, 0.5455], ["C", "2i", 0.2137, 0.3711, 0.3942], ["C", "2i", 0.2453, 0.229, 0.3677], ["P", "2i", 0.1284, 0.9799, 0.7361], ["P", "2i", 0.2047, 0.3415, 0.0388], ["O", "2i", 0.0011, 0.6269, 0.8698], ["O", "2i", 0.0344, 0.0974, 0.8215], ["O", "2i", 0.1727, 0.3104, 0.9143], ["O", "2i", 0.2369, 0.0103, 0.6168], ["O", "2i", 0.2509, 0.7227, 0.0112], ["O", "2i", 0.2653, 0.8681, 0.8006], ["O", "2i", 0.2914, 0.4622, 0.0298], ["O", "2i", 0.3621, 0.2277, 0.0884], ["O", "2i", 0.4203, 0.7887, 0.208], ["O", "2i", 0.4695, 0.8602, 0.4232]], "relaxed_in": "r²SCAN+rVV10", "starting_structure": "a measured one from the Crystallography Open Database"}, "values": {"r²SCAN_gap_without_the_coupling_eV": 3.94, "r²SCAN_gap_with_the_coupling_eV": 3.92, "valence_top_at": "near k = (0, 0.42, −0.08)", "conduction_bottom_at": "zone-boundary point k = (0, 0.5, −0.5)", "valence_spin_splitting_meV": 0, "valence_spin_splitting_coefficient_α_eV_Å": 0, "conduction_spin_splitting_meV": 0, "conduction_spin_splitting_coefficient_α_eV_Å": 0}, "ground_state": {"method": "r²SCAN+rVV10", "program": "dft", "energy_above_hull_meV_per_atom": 78, "magnetic_order": "none"}, "notes_on_the_results": {"notes": ["Without the coupling, neither edge is a threefold level that lies clear of the other bands, so no split-off energy is given."]}, "run_times": {"this_property": ["r²SCAN single point, 2 runs (76 atoms): 10 s (16 k-points) and 24 s (60 k-points) on 16 vCPUs (AMD EPYC).", "r²SCAN single point with band energies, 2 runs (76 atoms, 16 k-points): 23 s (bands at 29 k-points) and 49 s (bands at 68 k-points) on 16 vCPUs (AMD EPYC).", "r²SCAN+SOC single point with band energies (76 atoms, 16 k-points, with a search for the band edges over many further k-points): 35 s on 16 vCPUs (AMD EPYC).", "Together these used 38 vCPU-minutes."]}}